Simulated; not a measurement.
{"formula": "Sc6Fe2Zn", "space_group": "Immm", "property": "magnetocrystalline anisotropy and orbital moments", "method": {"name": "r²SCAN with spin–orbit coupling, in the projected form, by second variation, summed by tetrahedra", "program": "dft", "known_error": "On 20 ferromagnetic metals in our tests, given their measured structures and orders, it had the measured easy direction for 16 and the anisotropy constant within a factor of two for 10, but another order can reverse its sign. r²SCAN has no unique form for spins that can tilt. On 60 random magnets with small cells, in the DFT code but with smearing, older PAW data and coarser k-meshes, the spin–orbit part in its multicollinear form, which we trust less, differed from the projected form's by a median of 21%, and had the other sign for 6. In the projected form, second variation came within 10% of self-consistent runs for 56 of the 58 of those that had both."}, "notes": ["These values belong to the calculated collinear order, which may well not be the real one, and another order would have others.", "The anisotropy is for 0 K, and includes the dipolar energy. We haven't tested the orbital moments against measurements.", "An element's sites are numbered as they come in the structure.", "The remaining notes are on the crystal's structure and ground state.", "r²SCAN puts the magnetic metals Cr, Fe and Co too low in energy beside many of their compounds, so one that has been made can seem unstable, most of all where that element is among its competing phases.", "r²SCAN can give a metal moments that are too large, or that the real one lacks, and can choose the wrong order."], "caution": "Some of these results are doubtful; see the notes after them.", "values": {"anisotropy_constant_MJ_per_m3": 0.0006, "anisotropy_energy_meV_per_magnetic_atom": 0.0003, "hard_axis": "b", "direction_is_clear_of_the_k_point_error": false, "spin_magnetisation_T": 0.12, "orbital_moments_μB": {"spins along c": {"Sc3": -0.006, "Fe1": 0.049, "Fe2": 0.042}, "spins along a": {"Sc3": -0.001, "Fe1": 0.051, "Fe2": 0.044}}}, "structure": {"cell": {"a": 8.922, "b": 8.736, "c": 9.285}, "sites": [["Sc", "8l", 0, 0.3003, 0.241], ["Sc", "8m", 0.2081, 0, 0.1815], ["Sc", "8n", 0.2778, 0.3179, 0], ["Fe", "4g", 0, 0.1313, 0], ["Fe", "4i", 0, 0, 0.3817], ["Zn", "2b", 0, 0.5, 0.5], ["Zn", "2d", 0.5, 0, 0.5]], "relaxed_in": "r²SCAN", "starting_structure": "a calculated one from the Alexandria database"}, "ground_state": {"method": "r²SCAN", "program": "dft", "energy_above_hull_meV_per_atom": 70, "magnetic_order": "ferromagnetic"}, "notes_on_the_results": {"notes": ["Spin–orbit coupling is added to the collinear state by second variation. In r²SCAN the spin moments within atomic spheres are Sc1 −0.10, Sc2 −0.22, Sc3 −0.30, Fe1 2.28, Fe2 2.10 μB.", "The easiest direction comes out as c. Spins along a cost 0.0003 meV per magnetic atom more, and along b, the hardest, 0.0511. The barrier between the first two is K = 0.0006 MJ/m³, to within about 0.0063 from the k-points and how they are summed. K is too near its error, so which direction is easier isn't settled.", "In meV per magnetic atom, the energy along a less that along c is made of −0.0267 from spin–orbit coupling in second variation with smearing, −0.0071 from removing the smearing and +0.0341 from the dipolar fields between the atoms (without a sample's shape). Half the change in each element's spin–orbit energy is Sc −0.0022, Fe −0.0222, Zn −0.0016. That splits what two elements cause together equally between them, and would add up to the first part if second order were exact.", "Orbital moments are means over a site's atoms, projected on orthogonalised (Löwdin) atomic orbitals, in second variation, and positive where parallel to the atom's spin.", "The anisotropy field 2|K|/M would be 0.0125 T and the hardness 0.22, but no field, magnetic hardness or energy product is given as a value, since K's sign isn't settled.", "The dipolar part is summed over the spin density of the run without spin–orbit coupling. It leaves out each atom's field on itself, taking an atom to be all the points that lie nearest to it. With touching spheres as the atoms, it would be +0.0416 meV per magnetic atom, in place of +0.0341.", "In its projected form, r²SCAN sees the spin density only along the direction that is being tested, so a tilt of the spins away from that direction has no exchange field.", "The finest k-mesh has 864 points. The directions' energies are summed on it by tetrahedra, which have no smearing but converge more slowly with the k-mesh. The density, the spin and orbital moments and the elements' shares have a Gaussian smearing of 0.1 eV. The PAW data and the cutoff, of 561 eV, are the defaults of the DFT code."]}, "run_times": {"this_property": ["r²SCAN single point (18 atoms, 108 k-points, spin-polarised): 40 s on 8 vCPUs (Intel Xeon).", "NumPy and SciPy, dipolar sum over the spin density: 10 s on 8 vCPUs (Intel Xeon).", "r²SCAN single point with force-theorem magnetic anisotropy, continued from the converged state (18 atoms, 108 k-points, 864-point k-mesh for the non-self-consistent bands, spin-polarised): 6.0 min on 8 vCPUs (Intel Xeon).", "Together these used 54 vCPU-minutes."]}}